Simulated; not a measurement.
{"formula": "SrNi4As3", "space_group": "P4/mmm", "property": "Bader charges", "method": {"name": "r²SCAN, with Bader's analysis of the density", "program": "our DFT code", "known_error": "In our tests on over 100 crystals, our DFT code's and VASP's mean charges of an element differed by 0.01 e in the median, and by about 0.3 e at most, in perchlorates, where our DFT code's match a calculation with all the electrons."}, "notes": ["Sites are numbered by element in the order of the structure's list, and are given only where an element's atoms differ by 0.05 e or more.", "A Bader charge is not an oxidation state: in a salt it's usually smaller, and in an alloy it also counts how the atoms share the space.", "Our own script averages the atoms' charges, and gives any maximum of the density on a bond between two like atoms of a non-metal or metalloid to those atoms.", "Electrons between the atoms, as in an electride, count as an atom's unless the density has a maximum there."], "values": {"mean_charges_e": {"Sr": 1.43, "Ni": 0.1, "As": -0.61}, "charges_of_unlike_sites_e": {"As1": -0.27, "As2": -0.78}, "mean_basin_volumes_Å3": {"Sr": 18.8, "Ni": 12.7, "As": 21.1}}, "structure": {"cell": {"a": 3.886, "c": 8.797}, "sites": [["Sr", "1a", 0, 0, 0], ["Ni", "4i", 0, 0.5, 0.3471], ["As", "1b", 0, 0, 0.5], ["As", "2h", 0.5, 0.5, 0.2018]], "relaxed_in": "r²SCAN", "starting_structure": "a calculated one from the Alexandria database"}, "ground_state": {"method": "r²SCAN", "program": "our DFT code", "energy_above_hull_meV_per_atom": 52, "magnetic_order": "none"}, "run_times": {"this_property": ["Our DFT code, r²SCAN single point with Bader charges (8 atoms, 648 k-points): 28 s on 4 vCPUs (AMD EPYC)."]}}